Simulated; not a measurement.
{"formula": "RbIn3Br4", "space_group": "Cmmm", "property": "electric field gradients and quadrupole couplings", "method": {"name": "r²SCAN+rVV10", "program": "dft", "known_error": "In our tests on 74 crystals, 83 quadrupole couplings of various elements lay typically 10% from the measured ones, and within 25% four times in five, though small ones can be far off."}, "notes": ["The gradients are for atoms at rest. Vzz is the tensor's principal value of largest size. A coupling is the size of eQVzz/h, for the isotope's tabulated quadrupole moment Q (Stone, IAEA, INDC(NDS)-0833, 2021). A site's number counts its element's sites in the structure's order.", "Spin–orbit coupling is left out, which can move the gradients at and beside In. In our tests it moved some heavy elements' by next to nothing, and Bi's in Bi₂Se₃ by over half.", "The remaining notes are on the crystal's structure and ground state.", "The gap of a halide in r²SCAN+rVV10 is typically 25 to 35% too narrow, by our tests."], "structure": {"cell": {"a": 9.369, "b": 13.258, "c": 4.695}, "sites": [["Rb", "2a", 0, 0, 0], ["In", "2b", 0.5, 0, 0], ["In", "4f", 0.25, 0.25, 0.5], ["Br", "4h", 0.2552, 0, 0.5], ["Br", "4i", 0, 0.2522, 0]], "relaxed_in": "r²SCAN+rVV10", "starting_structure": "a calculated one from the Alexandria database"}, "values": {"sites": {"Rb": {"Vzz_1e21_V_per_m2": 0.36, "asymmetry": 0.75, "isotope": "87Rb", "quadrupole_coupling_size_MHz": 1.15, "highest_NQR_line_MHz": 0.628}, "In1": {"Vzz_1e21_V_per_m2": -0.26, "asymmetry": 0.42, "isotope": "115In", "quadrupole_coupling_size_MHz": 4.94, "highest_NQR_line_MHz": 0.811}, "In2": {"Vzz_1e21_V_per_m2": -0.26, "asymmetry": 0.48, "isotope": "115In", "quadrupole_coupling_size_MHz": 4.87, "highest_NQR_line_MHz": 0.796}, "Br1": {"Vzz_1e21_V_per_m2": 4.43, "asymmetry": 0.05, "Vzz_axis": "along b (towards a neighbouring In)", "isotope": "79Br", "quadrupole_coupling_size_MHz": 33.1, "highest_NQR_line_MHz": 16.6}, "Br2": {"Vzz_1e21_V_per_m2": -4.37, "asymmetry": 0.01, "Vzz_axis": "along b (along its bonds to In and Rb)", "isotope": "79Br", "quadrupole_coupling_size_MHz": 32.6, "highest_NQR_line_MHz": 16.3}}}, "ground_state": {"method": "r²SCAN+rVV10", "program": "dft", "energy_above_hull_meV_per_atom": 72, "magnetic_order": "none"}, "notes_on_the_results": {"notes": ["By Löwdin's projections, Br1's p orbital along the axis of Vzz holds 1.78 electrons, and the two across it 1.85 each on average; Br2's p orbital along the axis of Vzz holds 1.85 electrons, and the two across it 1.78 each on average. These counts move charge from anions to cations, so they compare only between sites with like neighbours, and to about 0.03 electron. In our tests an imbalance of under 0.2 electron followed the gradient poorly."]}, "run_times": {"this_property": ["r²SCAN+rVV10 single point with electric field gradients (8 atoms, 120 k-points): 13 s on 4 vCPUs (Intel Xeon).", "r²SCAN+rVV10 single point (8 atoms, 120 k-points): 17 s on 4 vCPUs (Intel Xeon).", "Together these used 2.0 vCPU-minutes."]}}